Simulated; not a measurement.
{"formula": "Na3PaGe2Te6", "space_group": "C2/m", "property": "spin–orbit splittings at the band edges", "method": {"name": "r²SCAN with spin–orbit coupling", "program": "dft", "known_error": "In our tests on 11 semiconductors with no atom heavier than tellurium, r²SCAN's split-off energies were typically 5% under the measured ones (in Carrier and Wei, arXiv:cond-mat/0403409), while its gaps are usually too narrow, and its spin splittings have had only one test against measurement (Sakano et al., arXiv:1205.3005)."}, "notes": ["The bands, and so the gap, were made self-consistent with spin–orbit coupling, with no atom moved.", "The crystal has an inversion, which with time reversal keeps every level twofold, so no band's spins are split.", "Coordinates of k are in the reciprocal axes of the conventional cell.", "The remaining notes are on the crystal's structure and ground state.", "Few compounds of Pa have been made, so a missing competing phase is likelier than usual.", "Without spin–orbit coupling, a narrow gap in r²SCAN+rVV10 of a compound of Sb, Te, Hg or Tl can be too wide as well as too narrow.", "With spin–orbit coupling a gap in r²SCAN+rVV10 is usually too narrow, so it needn't be nearer the real one than the gap without."], "structure": {"cell": {"a": 7.56, "b": 13.095, "c": 7.688, "beta": 109.1}, "sites": [["Na", "2a", 0, 0, 0], ["Na", "4g", 0, 0.3317, 0], ["Pa", "2d", 0, 0.5, 0.5], ["Ge", "4h", 0, 0.1663, 0.5], ["Te", "4i", 0.2417, 0, 0.7252], ["Te", "8j", 0.2416, 0.3333, 0.7251]], "relaxed_in": "r²SCAN+rVV10", "starting_structure": "a calculated one from the Alexandria database"}, "values": {"r²SCAN_gap_without_the_coupling_eV": 1.06, "r²SCAN_gap_with_the_coupling_eV": 0.87, "valence_top_at": "zone-boundary point k = (0, 1, 0)", "conduction_bottom_at": "near k = (0.67, 0, −0.08)", "valence_spin_splitting_meV": 0, "valence_spin_splitting_coefficient_α_eV_Å": 0, "conduction_spin_splitting_meV": 0, "conduction_spin_splitting_coefficient_α_eV_Å": 0}, "ground_state": {"method": "r²SCAN+rVV10", "program": "dft", "energy_above_hull_meV_per_atom": 17, "magnetic_order": "none"}, "notes_on_the_results": {"notes": ["Without the coupling, the conduction edge at the zone-boundary point k = (0, 1, 0.5) has three levels within 170 meV. With it, the second pair of levels there lies 212 meV higher than the first, and the third 320 meV higher. The closest fit to one threefold level has a split-off energy of 239 meV. That doesn't count as a value, since they may be unrelated f levels of Pa.", "Without the coupling, the valence edge isn't a threefold level that lies clear of the other bands, so it gets no split-off energy."]}, "run_times": {"this_property": ["r²SCAN single point, 2 runs (12 atoms): 10 s (3×3×3 k-mesh) and 28 s (5×5×5 k-mesh) on 4 vCPUs (Intel Xeon).", "r²SCAN single point with band energies, 2 runs (12 atoms, 3×3×3 k-mesh): 11 s (bands at 63 k-points) and 16 s (bands at 70 k-points) on 16 vCPUs (Intel Xeon).", "r²SCAN single point with band energies (12 atoms, 3×3×3 k-mesh, bands at 15 k-points): 12 s on 4 vCPUs (Intel Xeon).", "r²SCAN+SOC single point with band energies (12 atoms, 3×3×3 k-mesh, with a search for the band edges over many further k-points): 18 s on 16 vCPUs (Intel Xeon).", "Together these used 15 vCPU-minutes."]}}